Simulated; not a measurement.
{"formula": "Rb2Hg2SnTe4", "space_group": "C2/m", "property": "point defect", "of": {"defect": "Rb on Hg's site"}, "method": {"name": "r²SCAN+rVV10 supercell at one k-point, searched from several starting structures in PBEsol, corrected for its size, and set against HSE06's band edges", "program": "VASP 6.6.1, with our DFT code for the band edges and the permittivity, and pydefect 0.10.1 for the correction"}, "notes": ["Charges from +3 to −1 were calculated, in a supercell of 54 atoms whose images lie 12.1 Å apart. There, at one mean-value k-point, away from Γ, VASP relaxed 17 defect structures with PBEsol, and then, with r²SCAN+rVV10, the best at each charge that the defect held. A relaxation stops, often at its first step in the second functional, once it is predicted to gain under 4 meV more in the first or 8 meV in the second, and that gain is counted. One that runs out of steps may have up to 50 meV left. The size correction (after Kumagai and Oba) uses a static permittivity of 11 to 76 by axis.", "Only the nearest neighbours are listed, so longer bonds may be left out."], "caution": "Some of these results are doubtful; see the notes after them.", "values": {"stable_charges": null, "transition_levels": null, "formation_energy_with_fermi_level_at_valence_band_top_eV": null, "formation_energy_with_fermi_level_in_mid_gap_eV": null}, "structure": {"cell": {"a": 17.044, "b": 4.646, "c": 8.559, "beta": 109.46}, "sites": [["Rb", "4i", 0.1297, 0, 0.5712], ["Hg", "4i", 0.334, 0, 0.0225], ["Sn", "2a", 0, 0, 0], ["Te", "4i", 0.2006, 0, 0.1894], ["Te", "4i", 0.4922, 0, 0.2533]], "relaxed_in": "r²SCAN+rVV10", "starting_structure": "a calculated one from the Alexandria database"}, "ground_state": {"method": "r²SCAN+rVV10", "program": "our DFT code", "energy_above_hull_meV_per_atom": 28, "magnetic_order": "none"}, "notes_on_the_results": {"notes": ["The band edges are HSE06's, by our DFT code, 0.7 eV apart. Aligned by the mean electrostatic potential, HSE06's valence-band top lies 0.16 eV below r²SCAN+rVV10's, and its conduction-band bottom 0.25 eV above r²SCAN+rVV10's, whose gap is 0.34 eV with the supercell's settings. These values leave out spin–orbit coupling, which hardly changes the ground state's gap. Unless it is said below, a deep level stays put while those edges move, so its depth changes by that edge's shift.", "The defect's levels aren't settled, since at a charge of +1 the whole cell rearranged. Started from the same rearrangement, the perfect supercell gains nothing that matters in PBEsol, so the rearrangement is the defect's own, and reaches too far for this cell.", "The study goes on without counting those runs of the defect, so none of the numbers below is settled. As the Fermi level rises through the gap, the defect's charge goes from 0 to −1. (0/−1) isn't settled: at a charge of 0, the search for a trapped hole found only one that has at most a quarter of its orbital on any one atom, and whose depth this method can't give. It isn't known whether the defect can turn positive.", "At a charge of −1, it has 4 Te at 3.24 to 3.43 Å, 2 Hg at 3.61 Å and 2 Sn at 3.62 Å, where Hg had 4 Te at 2.76 to 3.06 Å, 2 Hg at 3.61 Å and 2 Sn at 3.71 Å, and lies 0.3 Å off the site.", "Formation energy, not settled: 1.23 eV with the Fermi level in mid-gap (1.60 eV or less at the valence-band top and 0.86 eV at the conduction-band bottom), under the conditions of growth that favour the defect most, with chemical potentials, counted from the elements at 0 K, of −1.86 eV for Rb and 0.00 eV for Hg, in equilibrium with elemental Hg, solid Rb₂HgSnTe₄ from the Materials Project, solid Rb₂Hg₃Te₄ from the Materials Project and solid Rb₃SnTe₃ (structure by analogy). Under the conditions that favour it least, it costs 0.18 eV more. These energies put the crystal 28 meV per atom above its competing phases of other formulas, which is within the functional's error, so it is taken as level with them, which narrows the chemical potentials' range or fixes them.", "At a charge of +1 at least one starting structure didn't settle, or rearranged the whole cell, and is left out.", "These further numbers aren't settled. A state at a charge of 0 isn't counted, since a carrier might trap itself more deeply. Another state at a charge of +1 isn't counted, since the whole cell rearranged. If they are counted, then by r²SCAN+rVV10's own states, at +3, +2, +1, 0 and −1, (0/−1) lies 0.11 eV inside the valence band, and (+1/−1) lies 0.33 eV above the valence-band top. A carrier in a wide orbital is counted from its band edge there, and moves with it from r²SCAN to HSE06. The energy of a hole in a wide orbital depends on the cell. At its one k-point, the perfect crystal's highest filled level lies 0.23 eV below the valence-band top. At a charge of 0 the search for a trapped hole found one that is bound by 0.08 eV, but only 22% of it lies on its leading atom. The distortion that traps the hole costs 0.28 eV, so that its light would peak at 0.38 eV.", "The remaining notes are on the crystal's structure and ground state.", "In r²SCAN+rVV10, a gap as narrow as this crystal's is often half the real one, or less."], "on_the_method": {"known_error": "This sort of defect wasn't checked systematically, but donors' levels deeper than 0.1 eV were 0.4 eV from measured ones on average, and anion vacancies' 0.6 eV; formation energies were 0.5 eV off for Schottky and Frenkel pairs, nearly all in halides, and a like calculation of neutral oxygen vacancies was 0.8 eV off."}}, "run_times": {"this_property": ["Our DFT code, r²SCAN single point, 2 runs (9 atoms): 14 s (36 k-points) and 34 s (135 k-points) on 4 vCPUs (Intel Xeon).", "Our DFT code, r²SCAN single point with band energies, 2 runs (9 atoms, 80 k-points): 13 s (bands at 63 k-points) and 17 s (bands at 142 k-points) on 16 vCPUs (Intel Xeon).", "Our DFT code, r²SCAN single point with band energies, 2 runs (9 atoms, 80 k-points): 36 s (bands at 4 k-points) and 46 s (bands at 30 k-points) on 4 vCPUs (Intel Xeon).", "Our DFT code, HSE06 single point with band energies (9 atoms, 72 k-points, bands at 7 k-points): 3.4 min on 32 vCPUs (Intel Xeon).", "Our DFT code, r²SCAN DFPT Γ-point phonons, permittivity and Born charges with their ground state (9 atoms, 80 k-points, 640-point k-mesh for the density and further k-points of its own for the field's response): 5.3 min on 16 vCPUs (Intel Xeon).", "Our DFT code, r²SCAN DFPT Γ-point phonons with their ground state (9 atoms, 288 k-points): 3.2 min on 16 vCPUs (Intel Xeon).", "pydefect, finite-size charge corrections, 27 runs: 2 to 4 s each on 4 vCPUs (AMD EPYC), summing to 68 s.", "Its runs, timed or not, include those on the perfect crystal, and any on an element, but not those behind its hull of competing phases."]}}